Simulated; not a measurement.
{"formula": "Rb2NiBr6", "space_group": "Fm-3m", "property": "relaxed structure and formation energy", "method": {"name": "r²SCAN+U+rVV10 (U = 2.4 eV on Ni)", "program": "dft", "known_error": "On oxides and halides with a U in our tests, it missed measured formation enthalpies by 0.03 eV per atom and volumes by 2% on average. Its competing phases and elements may have used any of our builds. Put on one zero, their energies agreed within 0.13 meV per atom in nine of ten, but about one magnetic run in fifty ended in another state."}, "notes": ["A learned potential took the relaxation's first steps, and DFT finished it. No distortion of lower symmetry was looked for, except any that an order of spins or orbitals brings, so the crystal may be unstable against one.", "The hull is built from a list of measured and predicted phases of these elements, in the same method. Most of those were relaxed by a learned potential and then loosely by DFT, which in a few left the potential's cell as it was.", "The energies of the metals with a U, and of O₂, F₂ and Cl₂, each have a shift that is fitted to measured formation enthalpies.", "The states at the Fermi level are averaged over about 0.1 eV.", "The formation energy is relative to bcc Rb, Ni's fitted energy and solid Br₂.", "Our list of phases has no other structure of this formula, so none was compared.", "r²SCAN+U+rVV10 can choose the wrong magnetic order, or give one to a crystal that really has none."], "caution": "Some of these results are doubtful; see the notes after them.", "values": {"formation_energy_eV_per_atom": -1.047, "energy_above_hull_meV_per_atom": 101, "band_gap_eV": 0.0, "states_at_fermi_level_per_eV_per_atom": 0.51, "unenhanced_sommerfeld_coefficient_mJ_per_K2_per_mol_of_atoms": 1.2, "density_g_per_cm3": 4.5, "volume_Å3_per_atom": 29.04, "magnetic_order": "ferrimagnetic", "kind_of_order_is_decided_in_this_method": true, "net_moment_μB_per_formula_unit": 0.03, "dimensions_of_bonding": 3, "is_polar": false, "nearest_neighbours_Å": {"Ni–Br": 2.44, "Rb–Br": 3.59}, "neighbours": {"Rb": "12 Br at 3.59 Å [RbBr₁₂ cuboctahedron]", "Ni": "6 Br at 2.44 Å [NiBr₆ octahedron]", "Br": "1 Ni at 2.44 Å and 4 Rb at 3.59 Å"}, "lowest_mixture_of_other_formulas": [{"formula": "RbNiBr3", "space_group": "P6_3/mmc", "share_of_atoms": 0.556, "formation_energy_eV_per_atom": -1.217, "structure_is_from": "the Materials Project"}, {"formula": "RbBr3", "space_group": "Pnma", "share_of_atoms": 0.444, "formation_energy_eV_per_atom": -1.063, "structure_is_by_analogy": true}], "energy_above_that_mixture_meV_per_atom": 101}, "structure": {"cell": {"a": 10.15}, "sites": [["Rb", "8c", 0.25, 0.25, 0.25], ["Ni", "4a", 0, 0, 0], ["Br", "24e", 0.2404, 0, 0]], "relaxed_in": "r²SCAN+U+rVV10 (U = 2.4 eV on Ni)", "before_relaxation": {"source": "a calculated one from the Alexandria database", "space_group": "Fm-3m", "cell": {"a": 10.547}, "sites": [["Rb", "8c", 0.25, 0.25, 0.25], ["Ni", "4a", 0, 0, 0], ["Br", "24e", 0.2295, 0, 0]]}}, "notes_on_the_results": {"notes": ["The relaxed crystal is itself among the listed phases, one built by analogy with a form of Rb₂PdBr₆.", "Occupations of the d shells' natural orbitals, out of 1 for each spin, with U = 2.4 eV on Ni: Ni, majority 1.00 × 3, 0.88 × 2 and minority 1.00 × 3, 0.36 × 2.", "The electrons with a U may settle in several states, and this is the lowest that a search found in this cell.", "The crystal comes out as a metal with its U, which suits insulators: a U favours moments, and an order of charges or orbitals that would open a gap can be missed."]}, "run_times": {"relaxation_and_ground_state": ["The learned potential PET-OMat, first guess at the structure, which DFT may not use (9 atoms): 7 s on 4 vCPUs (AMD EPYC).", "r²SCAN+U+rVV10 single point, 19 runs: from 6 s (9 atoms, 3×3×3 k-mesh, spin-polarised, light settings) to 27 s (18 atoms, 32 k-points, spin-polarised, light settings) on 4 vCPUs (Intel Xeon), summing to 4.3 min.", "r²SCAN+U+rVV10 single point, 3 runs (spin-polarised): from 9 s (9 atoms, 8×8×8 k-mesh) to 69 s (36 atoms, 128 k-points) on 16 vCPUs (Intel Xeon), summing to 95 s.", "r²SCAN+U+rVV10 relaxation, 3 runs (9 atoms): from 8 s (6×6×6 k-mesh, spin-polarised, 2 steps) to 10 s (4×4×4 k-mesh, spin-polarised, 6 steps) on 16 vCPUs (Intel Xeon), summing to 27 s.", "r²SCAN+U+rVV10 search for the lowest filling of the orbitals, 2 runs (9 atoms, 2×2×2 k-mesh, spin-polarised, light settings): 19 to 24 s each on 4 vCPUs (Intel Xeon).", "r²SCAN+U+rVV10 single point (36 atoms, 98 k-points, spin-polarised): 4.2 min on 16 vCPUs (Intel Xeon).", "r²SCAN+U+rVV10 single point with band energies, 3 runs (9 atoms, 8×8×8 k-mesh, spin-polarised): from 4 s (bands at 12 k-points) to 13 s (bands at 47 k-points) on 16 vCPUs, summing to 28 s.", "Together these used 2.1 vCPU-hours."]}}